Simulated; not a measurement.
{"formula": "BaPd4F12", "space_group": "Im-3m", "property": "altermagnetism and spin splitting", "method": {"name": "r²SCAN", "program": "The DFT code and BoltzTraP2 26.3.1", "known_error": "Its classing of a given order agreed with a second analysis for all 137 antiferromagnets in our tests, and r²SCAN overstated the largest splitting by 40% in the one metal that we set against photoemission (Yang et al., arXiv:2405.12575)."}, "notes": ["These values belong to the calculated collinear order, which may well not be the real one, and another order would have others.", "The remaining notes are on the crystal's structure and ground state.", "Without a U, r²SCAN can turn an insulating oxide or halide with moments into a metal.", "r²SCAN can give a metal moments that are too large, or that the real one lacks, and can choose the wrong order."], "caution": "The crystal's structure or ground state is in some doubt; see the notes after the results.", "structure": {"cell": {"a": 8.28}, "sites": [["Ba", "2a", 0, 0, 0], ["Pd", "8c", 0.25, 0.25, 0.25], ["F", "24h", 0, 0.2372, 0.2372]], "relaxed_in": "r²SCAN", "starting_structure": "a calculated one from the Open Quantum Materials Database"}, "values": {"is_altermagnet": true, "largest_spin_moment_within_a_sphere_μB": 0.79, "wave_type": "d", "mean_splitting_in_the_top_1_eV_of_filled_states_eV": 0.019, "mean_splitting_in_the_bottom_1_eV_of_empty_states_eV": 0.021, "largest_splitting_in_those_filled_states_eV": 0.151, "largest_spin_polarisation_of_a_current_percent": 14, "is_clearly_below_other_sorts_of_order": null, "best_other_order_less_best_altermagnet_meV_per_magnetic_atom": 16}, "ground_state": {"method": "r²SCAN", "program": "dft", "energy_above_hull_meV_per_atom": 75, "magnetic_order": "antiferromagnetic"}, "notes_on_the_results": {"notes": ["In the calculated order, spins are opposed in 2/3 of the Pd–Pd pairs at 4.14 Å and in 2/3 at 5.85 Å. The real crystal's pattern can be another.", "It is an altermagnet, of d-wave type. No translation or inversion takes one spin's atoms to the other's, but a fourfold rotation does. So the two spins' bands are split, with a sign that changes across two surfaces through Γ. Of the orders that were searched, the best that isn't an altermagnet lies 16 meV per Pd higher. That compares the best order of each sort on the structure and k-points of the search's rougher runs, and so leaves out what each gains by relaxing. An order that alternates from cell to cell is no altermagnet. For each of the 3 distinct ways to double the cell, the one that is most like this order was also run, with no atom moved from this order's own relaxed structure. The lowest of those, which alternates across the (110) planes, lies 18 meV per Pd higher. The energy that is given for the best other order counts the lowest of the doubled cells too.", "The splittings leave out spin–orbit coupling, and are between each band and the same band of the other spin at its k-point. A mean splitting is over a mesh of 251 k-points that is skewed to keep off the planes where symmetry allows no splitting. The largest splitting found in the top 1 eV of the filled states is 0.15 eV, between −0.29 and −0.14 eV from the Fermi level, at a point near k = (0.44, 0.33, 0.33). Bands are paired in order of energy, which understates a splitting where they cross. By BoltzTraP2, at 300 K and with one relaxation time for both spins, a current is polarised by up to 14%, one way along [0 1 1] and the other way along [0 1 −1]. Here k is in the reciprocal axes of the conventional cell.", "The remaining notes are on the crystal's structure and ground state.", "In its magnetic order, a distortion strains the crystal by up to 1.8% and shifts atoms by up to 0.02 Å, which is averaged out in the structure that is given."]}, "run_times": {"this_property": ["r²SCAN single point with band energies (17 atoms, 768 k-points, bands at 125 k-points, spin-polarised): 49 s on 16 vCPUs (AMD EPYC).", "BoltzTraP2, band interpolation and Boltzmann transport for one spin (17 atoms, 5 bands, 125 irreducible k-points): 2 s on 16 vCPUs (AMD EPYC).", "r²SCAN single point, 5 runs (spin-polarised): from 18 s (17 atoms, 6×6×6 k-mesh) to 56 s (34 atoms, 108 k-points) on 16 vCPUs (AMD EPYC), summing to 3.2 min.", "Together these used 65 vCPU-minutes."]}}